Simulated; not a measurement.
{"formula": "Ca4CuGa", "space_group": "I422", "property": "optical response and colour of a metal", "method": {"name": "r²SCAN", "program": "dft", "known_error": "In our tests on 21 metals, its reflectance near 633 nm missed the measured one by 4 percentage points in the median, but by 19 to 28 in copper, TiN and AuAl₂, and in an earlier test by 38 in VN."}, "notes": ["The spectrum is that of independent particles, without local fields or spin–orbit coupling. The free electrons' damping isn't calculated, but taken as 0.1 eV. The transitions between bands are smeared by 0.1 eV, and their lifetimes, which would smooth peaks and dips, are left out.", "A reflectance is a flat surface's at normal incidence, and the colour is that of its mirror reflection in daylight. They and ε are means over polarisations. The film is free-standing and has that mean ε, and the sunlight is AM1.5G. The sphere is far smaller than the wavelength, and a value for a range is a mean over photon energy. The dip is the lowest clear local minimum from 390 to 750 nm, and its place is only rough.", "The lowest plasmon is taken as the first energy at which ε₁ rises through zero with an ε₂ under 2, or under 5 if that zero is sharp. The strongest peak of energy loss can lie far higher. Over 8 eV ε₁ often grazes zero, so the plasmon can be many eV wide, and another zero could have counted. Its energy hasn't been tested against measurement."], "structure": {"cell": {"a": 7.368, "c": 6.589}, "sites": [["Ca", "8j", 0.3197, 0.8197, 0.25], ["Cu", "2a", 0, 0, 0], ["Ga", "2b", 0, 0, 0.5]], "relaxed_in": "r²SCAN", "starting_structure": "a calculated one from the Alexandria database"}, "values": {"unscreened_plasma_energy_of_free_electrons_eV": 3.55, "least_unscreened_plasma_energy_over_polarisations_eV": 2.98, "polarisation_of_plasmon_and_onset": "along c", "lowest_plasmon_eV": 10.48, "interband_onset_eV": null, "reflectance_percent": {"450 nm": 59, "550 nm": 75, "633 nm": 74, "650 nm": 73}, "permittivity_at_633_nm": {"ε1": -11, "ε2": 7.9}, "dip_in_reflectance": {"wavelength_nm": 720, "reflectance_percent": 70}, "interband_ε2": {"0.5 eV": 107, "0.75 eV": 36, "1 eV": 24, "1.25 eV": 18, "1.5 eV": 10, "2 eV": 7.0, "3 eV": 2.9, "5 eV": 4.0}, "plasmonic_quality_−ε1/ε2_at_633_nm": 1.4, "colour_CIELAB": {"L*": 89, "a*": -4, "b*": 12, "C*": 13}, "sunlight_absorbed_by_an_opaque_piece_percent": 28, "daylight_through_a_10_nm_film_percent": 54, "width_of_hyperbolic_range_eV": 0.0, "absorption_of_a_small_sphere_in_water_um2_per_um3": {"400 to 700 nm": 58, "700 to 1350 nm": 5.8}, "mean_interband_ε2_from_800_to_2500_nm": 32}, "ground_state": {"method": "r²SCAN", "program": "dft", "energy_above_hull_meV_per_atom": 87, "magnetic_order": "none"}, "notes_on_the_results": {"notes": ["The free electrons' plasma energy is 3.55 eV (3.0 across c and 4.5 along c). The plasmon is given for light polarised along c, where the crystal conducts best. That polarisation's ε₁ first rises through zero at 3.65 eV, but with an ε₂ of 2.2 that is too damped to count as a plasmon. With such a loss a zero counts only if its width is under a fifth of its energy, and this one's width is 2.61 eV. The lowest zero that is sharp, or has little loss, is the plasmon at 10.48 eV.", "Up to 8 eV, the mean ε₂ of the transitions between bands has local peaks of 3.7 at 3.7 eV and 4.0 at 5.0 eV. For light polarised along c, the ε₂ of the transitions between bands is already over 1 at 0.3 eV, the lowest energy that is looked at, so no onset is given. A clear window, in which it stays under 1 just above the plasmon, is looked for only where the plasmon lies under 5 eV.", "At 633 nm, by axis, ε is −10 + 9.5i across c and −12 + 4.8i along c. Depending on the polarisation, it reflects 69% across c and 83% along c, a contrast of 14 points.", "Between 0.5 and 5 eV, a small sphere of it in water absorbs with its most prominent peak at 2.76 eV, where its cross-section for each volume is 115 μm² per μm³ and ε is −3.5 + 1.7i for the polarisation that absorbs most. The sphere's plasmon needs ε₁ near −3.5 and a small ε₂.", "From 3.65 eV to 4.34 eV, ε₁ is negative for one polarisation and positive for another, and that is the widest of several such stretches. But to count as hyperbolic it has to be larger in size than ε₂ in both, and no such range is 0.05 eV wide. Within that stretch it comes nearest at 4.04 eV, where ε is −1.0 + 2.9i across c and 0.91 + 2.9i along c."]}, "run_times": {"this_property": ["r²SCAN single point with independent-particle optics (6 atoms, 7×7×7 k-mesh, 106 bands, k·p interpolation between the k-points): 2.7 min on 4 vCPUs (Intel Xeon)."]}}